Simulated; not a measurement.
{"formula": "LiYSeS", "space_group": "R3m", "property": "refractive index and optical absorption", "method": {"name": "r²SCAN by independent particles, moved to HSE06's gap, without excitons, local fields, phonons or spin–orbit coupling", "program": "dft", "known_error": "In our tests on 54 crystals with direct gaps over 1.2 eV, it missed the refractive index measured below the gap by 3% on average, while Abbe numbers were about a quarter too high, and absorption near the edge was often only half the measured."}, "notes": ["The onsets share the error of HSE06's gap. In our tests on 150 semiconductors to which it gave 1 to 4 eV, HSE06 missed the measured gap by 0.3 eV on average, and was up to about 1 eV too narrow in ionic ones.", "Coordinates of k are in the reciprocal axes of the conventional cell.", "The remaining notes are on the crystal's structure and ground state.", "The gap in r²SCAN is typically 20 to 30% too narrow, by our tests."], "caution": "Some of these results are doubtful; see the notes after them.", "structure": {"cell": {"a": 3.986, "c": 18.999}, "sites": [["Li", "3a", 0, 0, 0], ["Y", "3a", 0, 0, 0.4957], ["Se", "3a", 0, 0, 0.2512], ["S", "3a", 0, 0, 0.7509]], "relaxed_in": "r²SCAN", "starting_structure": "a calculated one from the Open Quantum Materials Database"}, "values": {"refractive_index_at_long_wavelengths": 2.38, "electronic_permittivity": 5.65, "refractive_index_at_589_nm": 2.51, "refractive_index_at_589_nm_by_polarisation": {"across c": 2.55, "along c": 2.43}, "birefringence_at_long_wavelengths": 0.092, "birefringence_at_589_nm": 0.12, "abbe_number": 13, "onset_of_direct_absorption_at_1_per_μm_eV": 3.78, "onset_above_band_gap_eV": 1.12, "onset_of_direct_absorption_at_10_per_μm_eV": 3.8, "direct_absorption_at_589_nm_per_μm": 0, "efficiency_of_an_ideal_solar_cell_0.5_μm_thick_by_direct_absorption_percent": 0.2}, "ground_state": {"method": "r²SCAN", "program": "dft", "energy_above_hull_meV_per_atom": 6, "magnetic_order": "none"}, "notes_on_the_results": {"notes": ["Every transition is moved up by 0.54 eV, which makes the least direct gap 3.78 eV, as in HSE06. The band gap in HSE06 is 2.66 eV, and without phonons nothing is absorbed between the two.", "The transition across r²SCAN's least direct gap, at a point near k = (0.02, 0.49, 1), is allowed: its Kane energy 2|p|²/m is 1.77 eV, as a mean over polarisations (1.5 across c and 2.4 along c). Another strong transition lies only 0.04 eV higher, and isn't counted.", "Up to 11 eV, the mean ε₂, smoothed by 0.1 eV, has peaks of 11 at 4.2 eV and 10 at 6.5 eV.", "Sunlight (AM1.5G) offers 4.4 mA/cm² above the band gap of 2.66 eV, of which a film 500 nm thick on a mirror, with no reflection at its front, absorbs 0.1 by direct transitions. With only the radiative loss of a perfect absorber with that gap, a film's efficiency would be 0.2%. With so indirect a gap a real film also absorbs with a phonon's help, as silicon does, and could be far more efficient.", "Spin–orbit coupling, which is left out, narrows the band gap by 0.09 eV, and may move the onsets by as much."]}, "run_times": {"this_property": ["HSE06 single point with band energies (4 atoms, 108 k-points, bands at 5 k-points): 8 s on 16 vCPUs (AMD EPYC).", "r²SCAN single point with independent-particle optics (4 atoms, 196 k-points, 41 bands, k·p interpolation between the k-points): 38 s on 4 vCPUs (Intel Xeon).", "r²SCAN single point with independent-particle optics (4 atoms, 196 k-points, 1 k-point for the optics, 14 empty bands): 8 s on 4 vCPUs (Intel Xeon).", "Together these used 5.2 vCPU-minutes."]}}